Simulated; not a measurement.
{"formula": "Fe3O4", "space_group": "Fd-3m", "property": "sound speeds, the Debye temperature, and rough estimates of the thermal conductivity", "method": {"name": "Christoffel's equation for sound, starting from the crystal as relaxed in revPBE", "program": "dft", "run_in": "revPBE", "by_quantity": ["Debye temperature, longitudinal speed of sound, transverse speed of sound: revPBE, from the elastic constants"], "in_general": "The elastic constants, from strained cells in the ground state's own method, give the speeds and the Debye temperature. Cahill's model gives the conductivity of a glass, and Slack's formula a rough one for the crystal, with no scattering calculated and the anharmonicity guessed from Poisson's ratio. In our test on 51 measured crystals, with r²SCAN's elastic constants, Slack's was typically off by a factor of 2.6, either way. The ground state's own program gives the stresses. Our own scripts fit the elastic constants to them, and apply the published formulas.", "caveats": ["The ground state's runs didn't search the filling of the open d or f shell, so a state of lower energy, perhaps with a gap, may have been missed."]}, "values": {"longitudinal_sound_speed_of_a_polycrystal_in_km/s": 6.7, "shear_sound_speed_of_a_polycrystal_in_km/s": 3.19, "Debye_mean_of_the_sound_speeds_in_km/s": 3.58, "highest_sound_speed_in_any_direction_in_km/s": 6.82, "lowest_sound_speed_in_any_direction_in_km/s": 2.93, "acoustic_impedance_of_a_polycrystal_in_MRayl": 34.1, "Debye_temperature_from_the_elastic_constants_in_K": 482, "least_lattice_thermal_conductivity_at_300_K_by_Cahill's_model_in_W/(m_K)": 1.21, "lattice_thermal_conductivity_at_300_K_by_Slack's_formula_in_W/(m_K)": null}, "structure": {"origin_choice": 2, "cell": {"a": 8.457}, "sites": [["Fe", "8a", 0.125, 0.125, 0.125], ["Fe", "16d", 0.5, 0.5, 0.5], ["O", "32e", 0.2545, 0.2545, 0.2545]], "relaxed_in": "revPBE", "starting_structure": "a measured one from the Crystallography Open Database"}, "notes_on_the_results": {"notes": ["Sound, from the elastic constants by the DFT code's revPBE: in a polycrystal 6.70 km/s lengthwise and 3.19 in shear, from a bulk modulus of 159 GPa, a shear modulus of 51.7 GPa and a density of 5.09 g/cm³. Its acoustic impedance is 34.1 MRayl.", "The three waves' speeds in km/s are 6.54, 3.37 and 3.37 along a. Over all directions they range from 2.93 to 6.82.", "Debye temperature: 482 K, from a mean speed of 3.58 km/s, which is over the single crystal's directions and weights the slowest waves most.", "Cahill's model gives 1.21 W/(m K) at 300 K for the conductivity that its lattice would have as a glass, which is roughly the least that it could have.", "In revPBE it is a metal, whose electrons carry and scatter heat, so Slack's estimate is left out."]}, "run_times": {"this_calculation": ["revPBE relaxation in a fixed cell for the elastic constants, 3 runs (14 atoms, 12×12×12 k-mesh, spin-polarised): from 11 s (1 step) to 5.2 min (5 steps) on 16 vCPUs, summing to 9.5 min."]}}